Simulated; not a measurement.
{"material": "amorphous HfAl₂O₅", "defect": "La in place of Hf", "method": "These results are calculated by density functional theory, in the hybrid HSE06 unless a key names another functional. The film is modelled by 6 periodic cells, with no surface, which were chosen from 8 for a low energy and a wide gap. First the learned potential PET-MAD-S 1.6 quenched them from the melt at about 70 K/ps, with springs to keep hot anions from pairing. r²SCAN then aged each by keeping whichever of over 100 local disturbances lowered it, and r²SCAN+rVV10 relaxed it to zero stress. Plain r²SCAN then relaxed its atoms once more. Each site is a random Hf atom of a cell. The film only relaxes about the defect, and isn't melted or annealed with it, so an impurity that was there during growth may be bonded otherwise. Our plane-wave PAW DFT code relaxed each charge at fixed volume and spin, first in r²SCAN (500 eV) from distorted starts and from the neighbouring charges' structures, and then in HSE06 (450 eV) from the best of those, at the k-point (¼, ¼, ¼), with Γ too for the band edges. Spin–orbit coupling and zero-point motion are left out. Charged cells have Kumagai and Oba's correction, and vertical levels that of Gake et al., both in our own code, with the film's dielectric constants from perturbation theory in r²SCAN, at Γ in one to three of its cells.", "known_error": "In our tests, mostly on vacancies, H and main-group guests in oxides and nitrides, a site's thermodynamic level in HSE06 moved by 0.05 eV in VASP at the same structures (root mean square), by 0.2 in a cell four times as large, and by 0.2 with 60% more starts, which moved a mean of six sites by 0.1. Most hardly moved, and a few by 1 eV or more. Those starts moved HSE06's vertical levels by 0.4 eV, and formation energies in both HSE06 and r²SCAN by 0.2, apart from two sites in Si₃N₄. Where we compared them, HSE06's gaps of such cells lay from about 1.5 eV under measured ones (SiO₂ and AlN) to about 1 over (Nb₂O₅), so whether a level near an edge is in a real film's gap isn't settled.", "check_against_measurements": "In HSE06, eleven vertical levels in amorphous oxides were 0.9 eV from measured absorption, photoemission and detrapping energies (root mean square), which misses our bar of 0.6, though an absorption also has the attraction that these leave out. The error in a change was 1.2 eV, against 2.1 for predicting none. HSE06's thermodynamic levels in two silicate glasses failed against redox potentials in melts: under 80% of pairs were in order, and changes were worse than predicting none. A melt compensates each charge and these cells don't, and the errors follow the defect's charge, by about 1 eV for each unit.", "definitions": "A level is the Fermi level at which two relaxed charges are equal in energy, whatever barrier lies between them. A vertical level keeps the atoms of its first charge, and has no attraction between electron and hole. Each method's edges are its own highest filled and lowest empty levels of the same cell with nothing added. They can be tail states, and they and the film's own traps can lie on the miscoordinated atoms that a fast quench leaves. U is the level at which a charge gains an electron less that at which it loses one. It is given only at sites where every carrier is on or beside the defect, and the spin on the La changes in both steps with no bond between anions made or broken, so its mean needn't be the difference of the mean levels. A carrier counts as spread if under about half of it lies in a sphere of 15 atoms' volume. So small a cell can't hold a shallow, hydrogen-like state. A state with no unpaired electron is spin-restricted. Each method has its own state of each charge, which is the lowest that it found, except that one with a spread carrier has to be 0.7 eV lower to count, and one with a carrier trapped elsewhere 0.5 eV. Charges that weren't tried can be lower, as the film itself can trap further carriers. A bond is any contact within 0.45 Å of the covalent radii's sum that no third atom bridges at over 80°. Formation energies have the Fermi level at the method's own valence edge, and exchange atoms with double hcp La and hcp Hf. They leave out what the glass itself gained, where undoing the defect shows a gain. If the La held all the change, its formal valence would be the charge plus 4.", "charges_tried": ["0", "−1"], "sites": 6, "levels": [{"charges": "0/−1", "above_valence_edge_in_hse06_ev": {"mean": 1.15, "standard_deviation": 0.44, "sites": 6}, "below_conduction_edge_in_hse06_ev": {"mean": 4.58, "standard_deviation": 0.46, "sites": 6}, "above_valence_edge_by_site_in_hse06_ev": [0.8, 1.98, 0.92, 0.93, 0.92, 1.32], "above_valence_edge_where_all_carriers_are_on_or_beside_the_defect_in_hse06_ev": {"mean": 0.98, "standard_deviation": 0.2, "sites": 5}, "above_valence_edge_in_r2scan_ev": {"mean": 0.46, "standard_deviation": 0.39, "sites": 6}, "notes_on_hse06": ["At 5 of the 6 sites the spin changes on the atoms beside the La, and hardly on the La itself.", "At 1 of the 6 sites a carrier lies mainly on the film's atoms beyond the defect's first neighbours at charge 0, in a trap that the film has anyway or that the defect made."]}], "vertical_levels": [{"from_charge": "0", "to_charge": "−1", "above_valence_edge_in_hse06_ev": {"mean": 2.59, "standard_deviation": 0.1, "sites": 5}, "below_conduction_edge_in_hse06_ev": {"mean": 3.11, "standard_deviation": 0.27, "sites": 5}, "above_valence_edge_by_site_in_hse06_ev": [2.55, null, 2.49, 2.65, 2.53, 2.74], "notes_on_hse06": ["At 1 of the 6 sites there is no value, as a carrier lay away from the defect, the orbital nearest the gap wasn't the defect's, the changed state wasn't found on it, or a calculation failed. The mean leaves such sites out."]}, {"from_charge": "−1", "to_charge": "0", "above_valence_edge_in_hse06_ev": {"mean": 0.05, "sites": 1}, "below_conduction_edge_in_hse06_ev": {"mean": 5.46, "sites": 1}, "above_valence_edge_by_site_in_hse06_ev": [null, null, null, null, null, 0.05], "notes_on_hse06": ["At 5 of the 6 sites there is no value, as a carrier lay away from the defect, the orbital nearest the gap wasn't the defect's, the changed state wasn't found on it, or a calculation failed. The mean leaves such sites out."]}], "states_in_hse06": [{"charge": "0", "sites_by_where_its_carriers_lie": {"on or beside the defect": 5, "some trapped elsewhere in the film": 1}, "sites_where_it_is_the_lowest_of_the_charges_tried_somewhere_in_the_gap": 6, "sites_by_unpaired_electrons": {"1": 6}, "sites_by_element_with_most_spin": {"O": 6}, "the_guests_spin_and_bonds_are_of": "the 5 of these sites with no carrier elsewhere", "spin_on_the_added_La_where_the_state_has_unpaired_electrons": {"mean": 0.0, "standard_deviation": 0.01, "sites": 5}, "bonds_of_the_added_La": {"O": {"mean_number": 7.8, "mean_length_angstrom": 2.52}}, "formation_energy_in_r2scan_ev": {"mean": 2.98, "standard_deviation": 0.44, "sites": 6}}, {"charge": "−1", "sites_where_it_is_the_lowest_of_the_charges_tried_somewhere_in_the_gap": 6, "sites_by_unpaired_electrons": {"0": 6}, "bonds_of_the_added_La": {"O": {"mean_number": 7.7, "mean_length_angstrom": 2.52}}, "formation_energy_in_r2scan_ev": {"mean": 3.43, "standard_deviation": 0.52, "sites": 6}}], "film": {"cells": 6, "atoms_in_a_cell": {"Al": 28, "Hf": 14, "O": 70}, "atoms_of_all_its_cells_by_number_of_bonds_in_r2scan": {"Al": {"4": 67, "5": 84, "6": 17}, "Hf": {"5": 4, "6": 35, "7": 39, "8": 6}, "O": {"2": 12, "3": 315, "4": 93}}, "density_in_r2scan_rvv10_g_per_cm3": 5.79, "static_dielectric_constant_in_r2scan": 13.41, "electronic_dielectric_constant_in_r2scan": 3.41, "gap_in_hse06_ev": 5.73, "gap_in_r2scan_ev": 4.59, "cells_found_to_trap_one_hole_stably_with_nothing_added_in_hse06": "6 of 6", "level_of_that_hole_above_valence_edge_in_hse06_ev": {"mean": 0.83, "standard_deviation": 0.22, "sites": 6}, "cells_found_to_trap_one_electron_stably_with_nothing_added_in_hse06": "6 of 6", "level_of_that_electron_above_valence_edge_in_hse06_ev": {"mean": 5.22, "standard_deviation": 0.3, "sites": 6}}, "run_times": ["a batch of r²SCAN relaxations in our DFT code, 56 runs (112 atoms): 14 to 757 s each on 16 vCPUs (AMD EPYC, Intel Xeon).", "a batch of r²SCAN single points in our DFT code, 6 runs (112 atoms): 10 to 14 s each on 16 vCPUs (AMD EPYC).", "a batch of HSE06 relaxations in our DFT code, 25 runs (112 atoms): 96 to 2,455 s each on 16 vCPUs (AMD EPYC).", "a batch of HSE06 single points in our DFT code, 11 runs (112 atoms): 27 to 486 s each on 16 vCPUs (AMD EPYC)."]}